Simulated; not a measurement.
{"material": "amorphous La₅₀Hf₂₈Nb₂₂ oxide", "nominal_atomic_percent": {"Hf": 9.79, "La": 17.48, "Nb": 7.69, "O": 65.03}, "how_its_cells_were_made": "The learned potential PET-MAD-S 1.6 cooled 6 melts of about 102 atoms (starting temperature 4000 to 4500 K) at 88 to 300 K/ps, with its pressure corrected to DFT's, to 45% of their starting temperature, and then to 300 K in a few ps. VASP, in r²SCAN+rVV10 without spin, then relaxed each glass's atoms and volume at 0 K. Springs kept the hot anions from pairing. So fast a quench leaves more disorder than a real glass has, and the composition may really crystallise or unmix.", "cell": "Number 5 of 6. One cell's values scatter about the glass's.", "atoms_in_the_cell": {"Hf": 10, "La": 17, "Nb": 7, "O": 63}, "structure": {"method": "A learned potential's quench, last relaxed in r²SCAN+rVV10 by our DFT code.", "cubic_cell_side_angstrom": 11.199, "positions_angstrom": {"Hf": [[2.52, 4.11, 11.15], [5.95, 7.1, 10.31], [9.91, 3.58, 4.39], [4.64, 8.49, 7.68], [5.27, 0.99, 1.71], [5.87, 3.77, 0.24], [8.96, 8.29, 10.08], [2.0, 1.32, 1.59], [10.95, 8.8, 7.02], [10.94, 0.19, 4.58]], "La": [[5.45, 1.08, 5.92], [7.69, 9.77, 5.97], [6.16, 4.33, 4.05], [2.91, 10.04, 4.03], [0.46, 3.78, 7.59], [2.08, 6.48, 5.09], [3.63, 9.57, 11.12], [4.46, 4.56, 7.33], [7.98, 7.03, 2.17], [1.43, 7.14, 9.51], [9.9, 1.52, 0.47], [11.05, 5.29, 1.8], [2.23, 11.03, 7.58], [8.3, 6.27, 6.84], [7.99, 2.98, 7.66], [6.52, 11.04, 9.63], [2.43, 2.93, 4.43]], "Nb": [[5.49, 7.5, 4.75], [9.62, 0.19, 8.22], [8.69, 5.02, 10.34], [11.17, 9.25, 1.43], [3.6, 6.36, 2.01], [8.01, 1.18, 3.25], [3.97, 1.98, 9.37]], "O": [[3.92, 0.1, 9.39], [2.7, 2.03, 10.89], [2.83, 8.88, 8.64], [6.15, 0.69, 3.58], [3.39, 10.96, 1.81], [5.5, 8.9, 9.55], [10.37, 1.89, 8.16], [9.39, 8.14, 6.04], [2.83, 7.78, 3.01], [5.48, 2.15, 8.12], [4.65, 3.12, 5.29], [9.65, 3.88, 0.27], [9.92, 10.71, 6.35], [8.46, 9.62, 8.6], [5.58, 9.27, 4.21], [6.37, 2.98, 1.99], [1.98, 5.94, 0.76], [1.43, 0.95, 3.5], [3.71, 2.17, 2.42], [6.94, 5.57, 0.38], [1.02, 10.03, 5.72], [0.54, 0.12, 0.85], [1.33, 8.6, 0.33], [3.3, 0.54, 5.61], [2.61, 2.2, 8.08], [0.31, 9.93, 3.16], [7.28, 6.74, 4.49], [7.34, 8.22, 0.15], [4.25, 3.92, 9.84], [4.49, 5.96, 5.34], [8.71, 0.8, 9.82], [1.53, 4.76, 9.52], [5.4, 6.59, 2.84], [9.72, 9.59, 0.27], [4.79, 6.6, 8.61], [7.76, 6.7, 9.22], [3.03, 5.1, 3.27], [8.99, 4.91, 3.08], [9.86, 1.92, 2.97], [10.52, 7.81, 8.84], [5.49, 10.3, 7.27], [1.14, 3.23, 1.28], [11.17, 2.07, 5.38], [4.34, 7.33, 0.35], [10.41, 7.67, 2.21], [9.56, 4.73, 8.73], [8.87, 10.9, 4.03], [5.43, 1.83, 10.96], [0.99, 7.25, 6.96], [9.61, 4.31, 6.2], [4.25, 4.67, 0.99], [6.71, 4.56, 6.58], [7.86, 0.69, 7.25], [7.27, 3.74, 9.85], [2.25, 4.52, 6.33], [6.33, 7.83, 6.55], [7.84, 0.87, 1.43], [0.06, 10.38, 8.47], [3.71, 8.35, 5.83], [7.87, 2.6, 4.63], [9.58, 6.54, 11.2], [5.6, 10.59, 0.56], [0.4, 4.58, 4.0]]}}, "density": {"method": "The volume that VASP's r²SCAN+rVV10 gave after the learned potential's quench.", "known_error": "It was 4% from the measured density (root mean square) in 45 oxide glasses and dense films.", "g_per_cm3": 6.86}, "thermal_conductivity": {"method": "Calculated by the harmonic theory of Allen and Feldman, in r²SCAN+rVV10 without spin, by our plane-wave PAW DFT code. That relaxed the cell's atoms again at its volume, to 0.003 eV/Å, and found its force constants by perturbation theory, at 500 eV and Γ. They were interpolated to 4×4×4 wavevectors, with the long-ranged forces of the Born charges. A mode's diffusivity sums its couplings to the others by the heat flux, and we gave that sum's delta function a Gaussian's standard deviation of 1 meV, which is four spacings of the lower half of the modes. The modes have Bose–Einstein statistics, and the structure is frozen at every temperature. Anharmonicity, the long free paths of sound waves, any electrons' heat and a film's interfaces are left out.", "known_error": "It usually reads low, and it failed its check on films. For about 55 bulk oxide glasses at room temperature, it gave a median 0.8 of the measured value, and 0.65 to 1.1 for eight in ten. About a quarter of those were measured as diffusivities, which we multiplied by our own heat capacities. For 19 oxide and nitride films the median was 0.8 too, but that range was 0.5 to 1.6, and it predicted the changes between one laboratory's films no better than assuming none. In–Zn and In–Ga–Zn oxides read 0.45 to 0.75, and no oxide of Hf or Zr could be checked. Other temperatures are nearly unchecked, and the cold values can be much lower still, as Si₃N₄'s was at 100 K.", "cautions": ["Some of these results are doubtful; see the notes after them."], "at_300_k_w_per_m_k": 0.756, "along_x_y_and_z_at_300_k_w_per_m_k": [0.732, 0.797, 0.738], "by_temperature_w_per_m_k": {"100 K": 0.4, "150 K": 0.537, "200 K": 0.637, "250 K": 0.707, "300 K": 0.756, "400 K": 0.815, "500 K": 0.848, "600 K": 0.867}, "notes_on_the_results": {"cautions": ["In this cell, some interpolated modes away from Γ are imaginary, and are left out."]}}, "dielectric_response": {"method": "Perturbation theory in r²SCAN+rVV10 by our DFT code, on a shifted 2×2×2 mesh, with the ions' part from the harmonic modes at Γ. One soft mode can dominate that part in a cell.", "known_error": "These weren't themselves checked against measurements. In 356 oxide cells both constants were a median 2% above those of a method in VASP, whose static constant erred by about 25% against measured oxides. That one was 1.6 to 1.8 times too high for five of nine films with much La or Zr, and only 0.4 to 0.6 of the four highest measured constants, those of Nb₂O₅, SrTa₂O₆, LaLuO₃ and a bismuth borate.", "electronic_dielectric_constant": 4.39, "static_dielectric_constant": 28.4, "mean_born_charges_e": {"Hf": 4.88, "La": 4.31, "Nb": 5.63, "O": -2.56}}, "notes_on_the_results": {"remarks": ["1 of the 6 melts showed Bragg peaks at first, and ended amorphous only when cooled again, faster."]}, "run_times": ["r²SCAN+rVV10 relaxation, perturbation theory with a field and Allen–Feldman sums in our DFT code (97 atoms): 671 s on 16 vCPUs (AMD EPYC)."]}